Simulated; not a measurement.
{"formula": "Mg2ZnBi2", "space_group": "Ibam", "property": "lattice thermal conductivity", "of": {"temperature_K": 600}, "method": {"name": "the phonons' Boltzmann equation with three-phonon, four-phonon and isotope scattering but none by electrons, and wave-like tunnelling between branches, on forces from r²SCAN+rVV10", "program": "The DFT code, phono3py 4.13 and FourPhonon 1.3, with our own scripts for the force constants", "known_error": "In our tests near 300 K, some in PBEsol, crystals that were too anharmonic for this method or had imaginary modes came out at 0.3 to 4 times the measured value."}, "notes": ["The crystal is taken as perfectly ordered, and any mixing of its elements on one kind of site, as in a solid solution, would usually lower the conductivity, and greatly if their masses differ widely.", "The supercells' electrons are smeared by 0.2 eV, which weakens any anomaly that comes from the Fermi surface.", "Wavevectors q are in the reciprocal axes of the conventional cell. After ≡ comes the shortest equivalent one.", "The vibrations are calculated without spin–orbit coupling, which can shift them with such heavy atoms."], "caution": "Some of these results are doubtful; see the notes after them.", "values": {"conductivity_W_per_m_K": null}, "structure": {"cell": {"a": 6.957, "b": 12.365, "c": 5.817}, "sites": [["Mg", "8j", 0.1588, 0.3977, 0], ["Zn", "4a", 0, 0, 0.25], ["Bi", "8j", 0.2356, 0.1467, 0]], "relaxed_in": "r²SCAN+rVV10", "starting_structure": "a guess, made by putting other elements into another crystal's structure, and relaxing or resizing it with learned potentials"}, "ground_state": {"method": "r²SCAN+rVV10", "program": "dft", "energy_above_hull_meV_per_atom": 57, "magnetic_order": "none"}, "notes_on_the_results": {"notes": ["The conductivity isn't settled, since in displacements as large as thermal motion's at 600 K the cubic forces are 36.6% of the harmonic ones, and we trust force constants of the lattice at rest only up to 30%. The fitted force constants give no imaginary phonon.", "Its phonons' widths are on average 15.2% of their frequencies, counting none as over 100%, where we trust this perturbation theory only up to 8%. The solution itself came to 0.58 W/(m K), as a mean over directions. That and the figures below may be far off, and count as no values. In our tests, crystals that were too anharmonic mostly came out at 0.4 to 0.9 times their measured conductivities, but CuI at 4 times. The force constants were fitted to the forces in 128 randomly displaced supercells, without the long-range forces of Born charges, which need a gap.", "By direction, the solution came to 0.63 W/(m K) along a, 0.44 along b and 0.66 along c.", "In r²SCAN+rVV10 the crystal has no gap, or one of under 0.1 eV. Heat that electrons carry, which is most of a good metal's, is left out, and so is their scattering of phonons. In our test, InAs, InSb and black phosphorus, whose calculated gaps are under 0.1 eV, came within 13% of their measured conductivities. Cu, TiC and θ-TaN came within 15% of the lattice's part in published calculations that have that scattering, but W was 4 times as high. Al was about 2 to 3.5 times as high as published even without it. TiN, HfN, TaC and NbC, which were checked for their high values, were 4 to 9 times as high as published lattice parts.", "The heat capacity is 1.64 MJ/(m³ K). In displacements as large as classical thermal motion's, the cubic forces are 37% of the harmonic ones. The strongest bonds set that figure, which says little of a loosely held atom. Over all the modes, most of which carry little heat, the phonons' widths are on average 15.2% of their frequencies. Four-phonon collisions make 21% of the scattering of those that carry the heat.", "Half of the heat is carried by phonons below 24 cm⁻¹, and nine tenths below 54, in a spectrum that reaches 228 and whose widest gap runs from 87 to 100. Half is carried by free paths of over 15 nm, in modes that hold 0.41% of the heat capacity. Half is carried by phonons that are faster than 1.5 km/s, and half by those that live longer than 8.3 ps. These medians follow whichever modes still carry the heat, so more scattering can raise them.", "By frequency, in steps of 10 cm⁻¹ from zero, the shares of the heat are 6, 33, 28, 13, 8, 5, 2 and 1%, with 5% above 80. By branch, counted from the lowest at each wavevector, the first 6 carry 23, 34, 23, 4, 3 and 3%, and the other 24 together 10%.", "These are the 8 modes with the largest shares of the heat on this mesh of 990 wavevectors, each with its number of equivalent wavevectors, its frequency, speed and lifetime, and their joint share: branch 3 at q = (1/9, 0, 1/11), ×4, 24 cm⁻¹, 3.0 km/s, 15 ps, 3.3%; branch 3 at q = (1/9, 0, 0), ×2, 16 cm⁻¹, 3.0 km/s, 26 ps, 3.3%; branch 3 at q = (1/9, 1/5, 1/11), ×8, 29 cm⁻¹, 2.9 km/s, 8.4 ps, 3.1%; branch 2 at q = (0, 1/5, 1/11), ×4, 13 cm⁻¹, 1.8 km/s, 37 ps, 2.8%; branch 2 at q = (0, 1/5, 0), ×2, 11 cm⁻¹, 1.9 km/s, 50 ps, 2.8%; branch 2 at q = (0, 0, 1/11), ×2, 11 cm⁻¹, 2.0 km/s, 48 ps, 2.7%; branch 1 at q = (0, 1/5, 0), ×2, 7 cm⁻¹, 1.3 km/s, 100 ps, 2.6%; branch 2 at q = (1/9, 1/5, 0), ×4, 15 cm⁻¹, 1.9 km/s, 28 ps, 2.5%. The modes nearest Γ also stand for the longer waves that the mesh misses, so their shares, and those of the lowest frequencies, depend on the mesh. The four-phonon rates are sampled at random, so the lifetime and share of a mode that is scattered mostly that way can be far off.", "It would be 24% higher without four-phonon scattering, the same with one isotope of each element, and 1% lower by relaxation times, which treat every collision as resisting the flow. Tunnelling between modes gives 26% of it, or 0.15 W/(m K), which is left out of the shares of the heat above. Our own correction for the longest sound waves, which phono3py's mesh samples poorly, gives 12% of the conductivity. In grains of 100 nm, whose walls scatter every phonon, it is 0.48 W/(m K), or 83% as much. That includes 0.15 W/(m K) of tunnelling, which was calculated again with the walls' scattering added to the modes' widths. Of the heat in those grains, tunnelling aside, half is carried below 28 cm⁻¹ and nine tenths below 59, and the lowest three branches carry 75%. With tunnelling, the conductivity within such a grain is 0.54 W/(m K) along a, 0.36 along b and 0.56 along c. Tunnelling isn't calculated again for the mean values without four-phonon scattering and with one isotope of each element, but is held at 0.15 W/(m K).", "By the fitted force constants, the lowest optical mode at Γ is 40 cm⁻¹, moving the atoms mostly along c, with 89% of its kinetic energy on Bi; and the lowest mode of the waves that double the cell, at the zone-boundary point q = (0, 0, 1) ≡ (0, 1, 0), is 22 cm⁻¹, moving the atoms mostly along a, with 77% of its kinetic energy on Bi and 14% on Zn. Under 40 cm⁻¹ the fit can be off by tens of cm⁻¹, and can hide a weak instability. A mode can be low because its atoms are heavy, so these shares needn't show which atom is held most loosely.", "At 600 K its phonons are strongly damped. Heat then also shifts their frequencies, which is left out, and can change the value by a third or more.", "A separate calculation of its harmonic spectrum, by frozen waves, found no imaginary mode at its own wavevectors.", "The remaining notes are on the crystal's structure and ground state.", "Another structure of this formula, one built by analogy with a form of Mg₂ZnAs₂, in space group P3m1, lies 8 meV per atom below the crystal.", "Spin–orbit coupling takes the ground state's density of states at the Fermi level from 0.16 to 0.23 per eV per atom."]}, "run_times": {"this_property": ["Drawing of randomly displaced supercells: 2 s on 4 vCPUs (AMD EPYC).", "r²SCAN+rVV10 single point, 132 runs: from 14 s (30 atoms, 20 k-points) to 64 s (50 atoms, 50 k-points) on 16 vCPUs (AMD EPYC), summing to 64 min.", "phono3py and FourPhonon, phonon Boltzmann transport with three-phonon scattering and randomly sampled four-phonon processes, after a fit of force constants to given forces (10 atoms, 990 three-phonon q-points): 3.4 min on 16 vCPUs (AMD EPYC).", "Together these used 18 vCPU-hours."]}}